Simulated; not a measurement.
{"material": "amorphous SiO₂/largely crystalline HfO₂ with an oxide layer of Sr, at 3.6×10¹⁴ cations/cm²", "family": "thinner and thicker dipole layers between amorphous silica and largely crystalline hafnia", "design": {"dopant": "Sr", "codopant": null, "share": 50, "cations": 4}, "added_cations_1e14_per_cm2": {"Sr": 3.63}, "method": "Learned potentials made this structure. NEP89 quenched the two films, and PET-MAD relaxed them, and then, with every mass set to 25 u, melted the middle of the stack at 5000 K, held it at 3200 K for 4.5 ps, cooled it to 1400 K in 9 ps and then to 100 K, and relaxed it. r²SCAN at 500 eV (PAW, Γ point, dipole correction) then relaxed it for up to 12 steps, towards 0.12 eV/Å. Atoms tagged 0 stayed where the potentials put them, and those tagged 2 moved as one body. The undoped stacks' and crystalline oxides' values were calculated beforehand in the DFT code, with the same PAW files. A threshold shift is the vacuum step of a blank, which is the same stack with a layer of HfO₂, less this stack's. The blank's layer has as many cations as this one. What HSE06 adds to the blank is taken from a blank with eight. No cell was tested for whether bonds still join the silica to the hafnia.", "check_against_measurements": "At this dose the method failed its check. With La, Al and Y, mean shifts from the blank were 0.165 V off, where predicting no shift gives 0.166, though the three came out in the measured order. From the stack with no layer, which wasn't the check's zero, they were 0.05 V off. The measured values were interpolated or scaled from other doses, and the other elements and quantities are unchecked at this one. Measured with Sr alone, in other stacks: the most negative of five caps of unknown dose (Kirsch et al., Applied Physics Letters, 2008), whose shifts were 0.25 to 0.6 V in size (Sivasubramani et al., VLSI Symposium 2007).", "limits": "There is no silicon channel, gate metal or fixed charge, and the layer was put at the interface by hand. The potentials have no explicit long-range electrostatics. PET-MAD's energies favour large dipoles more than r²SCAN's do, so it probably exaggerates differences between layers. The slab's free faces can set its gap. The melt's height is fixed by an assumed volume for each oxide, which the added thickness mostly repeats.", "note": "This is one small glass. Its step scatters from glass to glass by 0.6 to 1.2 V, depending on the layer, so only the mean of many is a prediction. A state's shares are as the DFT code divides it among the atoms, and another division would give other shares.", "zero_of_the_shifts": "The blank only adds HfO₂ to HfO₂, which should shift nothing, yet its vacuum step lies 0.21 ± 0.05 V from that of the stack with no layer, for an unknown cause. So the zero of these shifts is unsure by about that much, and those from the blank were mostly more negative than the measured ones.", "threshold_shift_of_all_cells_V": {"mean": -0.639, "standard_error": 0.076, "cells": 128, "mean_from_the_stack_with_no_layer": -0.425}, "r2SCAN": {"vacuum_step_hafnia_less_silica_eV": -1.38, "slab_gap_eV": 3.538, "highest_filled_state_shares": {"Si": 0.05, "O": 0.95, "Hf": 0.0, "Sr": 0.01}, "lowest_empty_state_shares": {"Si": 0.0, "O": 0.42, "Hf": 0.57, "Sr": 0.01}, "threshold_shift_V": -0.441, "largest_force_left_eV_per_angstrom": 0.29, "dopants": {"Sr": {"effective_coordination_number": 5.53, "oxygen_bond_angstrom": 2.492, "share_of_its_oxygens_on_Si": 0.58, "share_of_its_oxygens_on_Hf": 0.58}}, "Si_O_Si_bridges": 44, "oxygens_on_one_Si": 9, "O_O_bonds": 0}, "structure_from_the_learned_potentials": {"cell_angstrom": [10.5, 10.5, 28.0], "elements": "Si Si Si O O O O O Si O O O O O O O O O Si O Si O O O Si O O O O O Si O Si O O Si Si O Si Si Si O O O Si O O O Si O O Si O Si Si O O O O O O O O Si O O O Si Si O Si Si Hf O O Hf Hf O Hf O O O O O O Hf O Hf O Hf Hf O O Hf Hf O O O O Hf O O Hf O O O O Hf Hf Hf O Hf O O O O O Hf O O O O O Hf O Hf Hf O Hf O O O Hf O Hf O O O O O Hf O O O Sr Sr Sr O O O O Sr", "tags": "10100011001001011011010010101011010110001111011001101101000110010101100012212221222112122222121212221112112111221111212111212122111122222121112111111111", "positions_angstrom": [[4.488, 8.652, 11.493], [5.356, 6.507, 5.955], [5.553, 1.573, 9.288], [4.18, 5.397, 5.794], [1.628, 4.806, 5.722], [1.114, 8.47, 7.889], [4.607, 2.1, 10.507], [3.736, 5.541, 13.673], [8.049, 5.33, 6.167], [6.78, 2.412, 8.62], [2.602, 0.885, 11.979], [6.089, 2.103, 6.103], [2.906, 4.525, 8.018], [3.185, 3.336, 12.351], [0.042, 10.028, 6.09], [7.544, 3.326, 11.237], [4.782, 7.516, 12.623], [6.75, 5.894, 5.362], [3.623, 5.465, 9.211], [5.552, 9.8, 11.961], [1.043, 8.726, 6.297], [5.16, 8.104, 10.046], [2.514, 9.02, 5.738], [9.442, 9.755, 8.423], [0.727, 1.776, 9.537], [4.476, 9.098, 7.641], [2.943, 9.019, 11.339], [7.927, 3.803, 6.675], [0.546, 9.824, 12.703], [8.487, 1.21, 6.872], [9.07, 3.683, 10.776], [2.038, 2.622, 10.002], [0.017, 8.71, 9.047], [9.858, 4.135, 12.12], [3.513, 2.834, 6.081], [3.112, 2.19, 11.187], [6.576, 3.579, 12.575], [0.571, 7.324, 5.636], [4.574, 1.642, 6.454], [4.758, 7.742, 8.475], [3.822, 4.822, 12.185], [8.117, 10.476, 12.171], [6.443, 0.328, 9.835], [4.878, 0.941, 16.834], [0.358, 5.767, 6.076], [9.864, 2.494, 10.068], [1.004, 0.329, 10.166], [5.62, 6.753, 7.538], [9.351, 6.058, 8.601], [3.113, 5.448, 10.845], [8.918, 4.962, 9.74], [4.083, 9.208, 6.06], [5.162, 5.174, 9.385], [9.217, 3.923, 13.619], [9.804, 0.37, 7.294], [9.558, 7.414, 9.332], [4.896, 7.964, 5.336], [0.142, 5.61, 7.696], [4.504, 1.344, 8.059], [7.74, 8.636, 10.67], [9.737, 5.037, 14.667], [0.369, 1.413, 7.999], [4.37, 0.25, 5.637], [4.548, 6.92, 14.16], [9.456, 5.36, 5.34], [0.49, 8.673, 10.613], [3.315, 7.041, 8.642], [1.64, 10.066, 11.509], [6.95, 9.977, 11.103], [8.207, 6.273, 7.487], [3.06, 4.377, 6.395], [7.349, 2.369, 7.084], [6.297, 7.247, 17.178], [9.87, 5.218, 22.608], [6.374, 8.025, 22.663], [8.309, 10.412, 18.477], [1.124, 9.176, 22.232], [9.872, 10.468, 22.609], [8.121, 3.926, 22.237], [6.109, 6.874, 14.862], [1.122, 7.706, 20.842], [1.12, 5.182, 20.65], [2.871, 5.218, 22.604], [10.031, 4.077, 18.316], [4.947, 8.61, 17.712], [2.872, 1.342, 21.134], [9.192, 2.433, 14.134], [8.124, 9.175, 22.237], [6.369, 2.776, 22.664], [6.371, 1.339, 21.139], [1.121, 3.926, 22.232], [8.12, 2.455, 20.85], [6.348, 3.674, 19.031], [2.873, 6.592, 21.134], [8.118, 4.835, 18.489], [4.63, 10.432, 20.651], [8.683, 7.22, 12.785], [2.873, 8.028, 22.659], [4.627, 5.182, 20.652], [4.622, 3.926, 22.234], [2.924, 6.449, 19.003], [1.1, 6.77, 17.08], [1.17, 0.307, 18.384], [8.123, 7.705, 20.848], [2.939, 1.172, 19.048], [7.63, 4.55, 13.459], [8.121, 5.179, 20.654], [9.662, 7.653, 17.259], [8.269, 6.461, 14.577], [3.056, 7.562, 17.162], [4.624, 7.706, 20.846], [9.87, 1.34, 21.136], [2.594, 4.044, 18.041], [2.584, 9.351, 17.948], [7.905, 0.935, 16.825], [10.162, 9.414, 17.982], [8.121, 10.43, 20.654], [6.37, 2.349, 17.488], [6.371, 5.216, 22.611], [9.846, 1.196, 19.005], [4.559, 6.144, 17.033], [7.789, 3.609, 16.933], [1.12, 10.431, 20.65], [9.412, 8.847, 11.97], [9.875, 8.028, 22.66], [4.438, 10.416, 18.449], [4.626, 9.176, 22.234], [1.12, 2.455, 20.842], [1.11, 5.251, 18.557], [4.935, 3.579, 16.906], [6.382, 0.826, 18.996], [9.731, 6.494, 18.992], [6.373, 6.59, 21.138], [4.622, 2.457, 20.844], [9.871, 6.591, 21.135], [6.372, 10.466, 22.612], [2.873, 10.469, 22.602], [6.41, 6.255, 18.903], [2.87, 2.778, 22.658], [1.303, 1.27, 16.74], [4.498, 4.757, 18.484], [7.742, 8.597, 17.799], [9.872, 2.778, 22.661], [8.097, 6.19, 16.81], [7.43, 0.755, 14.353], [3.184, 2.448, 15.922], [6.819, 6.26, 10.663], [9.198, 7.999, 15.338], [5.465, 4.662, 12.054], [6.064, 2.356, 13.395], [3.594, 7.727, 15.176], [9.843, 2.559, 16.471]]}, "structure_after_r2SCAN": {"cell_angstrom": [10.5, 10.5, 28.0], "elements": "Si Si Si O O O O O Si O O O O O O O O O Si O Si O O O Si O O O O O Si O Si O O Si Si O Si Si Si O O O Si O O O Si O O Si O Si Si O O O O O O O O Si O O O Si Si O Si Si Hf O O Hf Hf O Hf O O O O O O Hf O Hf O Hf Hf O O Hf Hf O O O O Hf O O Hf O O O O Hf Hf Hf O Hf O O O O O Hf O O O O O Hf O Hf Hf O Hf O O O Hf O Hf O O O O O Hf O O O Sr Sr Sr O O O O Sr", "tags": "10100011001001011011010010101011010110001111011001101101000110010101100012212221222112122222121212221112112111221111212111212122111122222121112111111111", "positions_angstrom": [[4.53, 8.715, 11.368], [5.356, 6.507, 5.955], [5.55, 1.579, 9.29], [4.18, 5.397, 5.794], [1.628, 4.806, 5.722], [1.114, 8.47, 7.889], [4.574, 2.118, 10.488], [3.718, 5.6, 13.575], [8.049, 5.33, 6.167], [6.78, 2.412, 8.62], [2.586, 0.908, 11.987], [6.089, 2.103, 6.103], [2.906, 4.525, 8.018], [3.167, 3.359, 12.332], [0.042, 10.028, 6.09], [7.479, 3.226, 11.18], [4.788, 7.407, 12.297], [6.75, 5.894, 5.362], [3.602, 5.473, 9.19], [5.601, 9.784, 11.994], [1.043, 8.726, 6.297], [5.244, 8.209, 9.955], [2.514, 9.02, 5.738], [9.442, 9.755, 8.423], [0.689, 1.764, 9.537], [4.476, 9.098, 7.641], [2.991, 9.084, 11.203], [7.927, 3.803, 6.675], [0.682, 9.757, 12.773], [8.487, 1.21, 6.872], [8.98, 3.634, 10.654], [1.978, 2.644, 10.009], [0.017, 8.71, 9.047], [9.826, 4.176, 11.923], [3.513, 2.834, 6.081], [3.073, 2.196, 11.154], [6.504, 3.595, 12.472], [0.571, 7.324, 5.636], [4.574, 1.642, 6.454], [4.758, 7.742, 8.475], [3.789, 4.858, 12.09], [8.15, 10.516, 12.223], [6.445, 0.362, 9.891], [5.057, 1.302, 16.191], [0.358, 5.767, 6.076], [9.779, 2.421, 10.007], [1.004, 0.337, 10.172], [5.62, 6.753, 7.538], [9.351, 6.058, 8.601], [3.009, 5.412, 10.777], [8.83, 4.914, 9.642], [4.083, 9.208, 6.06], [5.141, 5.231, 9.404], [9.172, 3.948, 13.386], [9.804, 0.37, 7.294], [9.566, 7.405, 9.325], [4.896, 7.964, 5.336], [0.142, 5.61, 7.696], [4.504, 1.344, 8.059], [7.822, 8.68, 10.738], [9.72, 5.054, 14.442], [0.369, 1.413, 7.999], [4.37, 0.25, 5.637], [4.56, 7.01, 13.878], [9.456, 5.36, 5.34], [0.431, 8.702, 10.654], [3.315, 7.041, 8.642], [1.637, 10.038, 11.484], [7.018, 10.004, 11.133], [8.207, 6.273, 7.487], [3.06, 4.377, 6.395], [7.349, 2.369, 7.084], [6.296, 7.788, 16.665], [9.872, 5.819, 22.028], [6.376, 8.626, 22.084], [8.336, 10.962, 17.931], [1.126, 9.777, 21.653], [9.874, 11.069, 22.03], [8.123, 4.526, 21.657], [6.134, 7.018, 14.497], [1.124, 8.307, 20.262], [1.122, 5.783, 20.07], [2.873, 5.819, 22.024], [9.951, 4.685, 17.888], [4.933, 9.092, 17.248], [2.874, 1.943, 20.554], [9.096, 2.467, 13.887], [8.126, 9.776, 21.657], [6.371, 3.376, 22.085], [6.373, 1.94, 20.559], [1.124, 4.527, 21.652], [8.122, 3.055, 20.271], [6.294, 4.27, 18.43], [2.875, 7.193, 20.554], [8.068, 5.421, 17.957], [4.632, 11.032, 20.072], [8.671, 6.956, 12.402], [2.875, 8.629, 22.08], [4.629, 5.783, 20.072], [4.624, 4.527, 21.654], [2.859, 7.047, 18.435], [1.099, 7.345, 16.447], [1.231, 0.87, 17.766], [8.125, 8.306, 20.268], [2.987, 1.708, 18.467], [7.582, 4.594, 13.275], [8.123, 5.78, 20.074], [9.706, 8.24, 16.564], [8.242, 6.457, 14.233], [3.064, 8.088, 16.65], [4.627, 8.307, 20.266], [9.872, 1.941, 20.557], [2.469, 4.567, 17.717], [2.608, 9.92, 17.299], [7.956, 1.598, 16.413], [10.162, 10.015, 17.261], [8.123, 11.031, 20.074], [6.342, 2.941, 16.892], [6.373, 5.817, 22.031], [9.888, 1.738, 18.422], [4.572, 6.604, 16.583], [7.71, 4.273, 16.322], [1.122, 11.032, 20.07], [9.435, 8.827, 12.253], [9.877, 8.628, 22.08], [4.479, 10.964, 17.874], [4.628, 9.777, 21.655], [1.122, 3.056, 20.263], [1.045, 5.868, 18.002], [4.706, 3.924, 16.387], [6.366, 1.428, 18.436], [9.767, 7.199, 18.379], [6.375, 7.19, 20.558], [4.625, 3.057, 20.265], [9.873, 7.192, 20.556], [6.374, 11.067, 22.033], [2.875, 11.069, 22.023], [6.544, 6.931, 18.39], [2.872, 3.379, 22.078], [1.414, 1.83, 16.139], [4.349, 5.174, 17.942], [7.731, 9.277, 16.918], [9.874, 3.378, 22.082], [8.177, 6.796, 16.322], [7.259, 0.765, 14.306], [3.395, 2.558, 14.876], [6.873, 6.361, 10.613], [9.221, 8.308, 14.476], [5.416, 4.677, 11.941], [5.903, 2.482, 13.405], [3.673, 8.08, 14.683], [9.9, 3.084, 16.113]]}, "run_times": ["melt and quench of 2 cells with the learned potential PET-MAD, 64 runs (152 atoms): 2,214 to 6,472 s each on 4 vCPUs (AMD EPYC, Intel Xeon).", "r²SCAN relaxation, 128 runs (152 atoms): 79 to 532 s each on 16 vCPUs (AMD EPYC, Intel Xeon).", "HSE06 single point, 4 runs (152 atoms): 392 to 471 s each on 16 vCPUs (AMD EPYC)."]}